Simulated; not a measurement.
{"formula": "C4H18B10N2", "space_group": "C2/c", "property": "band gap under pressure", "method": {"name": "r²SCAN+rVV10, from cells of slightly less and more volume with the shape and atoms relaxed, at 0 K", "program": "dft", "known_error": "In our tests of r²SCAN on nine mostly stiff crystals without moments, the gap's dE/d ln V was on average 1.0 eV from the measured one and its dE/dP 7 meV per GPa, though a soft crystal's error per GPa can be many times that."}, "notes": ["Its molecules, chains or layers are only weakly bound to one another, so the modulus, and any slope per GPa, is rough.", "The remaining notes are on the crystal's structure and ground state.", "In a crystal of molecules, the gap in r²SCAN+rVV10 was typically 35 to 45% narrower than by G₀W₀ in our tests."], "caution": "Some of these results are doubtful; see the notes after them.", "structure": {"cell": {"a": 15.005, "b": 10.859, "c": 7.677, "beta": 112.27}, "sites": [["C", "8f", 0.2041, 0.097, 0.3178], ["C", "8f", 0.2271, 0.4194, 0.4943], ["H", "8f", 0.0511, 0.0385, 0.8922], ["H", "8f", 0.0595, 0.2192, 0.4282], ["H", "8f", 0.0785, 0.4409, 0.6775], ["H", "8f", 0.0819, 0.1285, 0.6761], ["H", "8f", 0.1171, 0.3464, 0.073], ["H", "8f", 0.1606, 0.3705, 0.4781], ["H", "8f", 0.2068, 0.219, 0.8308], ["H", "8f", 0.2102, 0.4828, 0.9676], ["H", "8f", 0.2435, 0.1161, 0.6061], ["B", "8f", 0.0336, 0.2155, 0.5572], ["B", "8f", 0.0485, 0.3447, 0.7067], ["B", "8f", 0.0674, 0.2929, 0.9346], ["B", "8f", 0.0799, 0.1344, 0.9698], ["B", "8f", 0.123, 0.215, 0.8024], ["N", "8f", 0.1499, 0.1116, 0.1665]], "relaxed_in": "r²SCAN+rVV10", "starting_structure": "a measured one from the Crystallography Open Database"}, "values": {"gap_slope_with_pressure_meV_per_GPa": -48.4, "gap_slope_with_log_volume_eV": 0.63, "least_direct_gap_slope_with_log_volume_eV": 0.55, "hydrostatic_bulk_modulus_GPa": 13.0}, "ground_state": {"method": "r²SCAN+rVV10", "program": "dft", "energy_above_hull_meV_per_atom": 253, "band_gap_eV": 3.21, "magnetic_order": "none"}, "notes_on_the_results": {"notes": ["With 2% less and more volume (steps of 0.02 in ln V), and the shape and atoms relaxed, the pressure changes by +0.28 and −0.24 GPa, which is a bulk modulus of 13.0 GPa. Each 1% of volume changes a by 0.17%, b by 0.53% and c by 0.35%, and the angles too.", "The r²SCAN+rVV10 gap changes by −13 meV when squeezed and by +12 meV when stretched, so dE/d ln V is 0.63 eV and dE/dP is −48.4 meV per GPa.", "The least direct gap changes by −11 meV when squeezed and by +11 meV when stretched, so its dE/d ln V is 0.55 eV and its dE/dP is −42.3 meV per GPa.", "A slope of under 1 eV in the volume is within the method's error, so even its sign is unsure."]}, "run_times": {"this_property": ["r²SCAN+rVV10 relaxation in a fixed cell, 9 runs (68 atoms, 75 k-points): from 21 s (1 step) to 60 s (7 steps) on 16 vCPUs (Intel Xeon), summing to 6.2 min.", "r²SCAN+rVV10 single point with band energies, 3 runs (68 atoms, 24 k-points): from 13 s (bands at 28 k-points) to 15 s (bands at 42 k-points) on 16 vCPUs (Intel Xeon), summing to 41 s.", "Together these used 1.8 vCPU-hours."]}}